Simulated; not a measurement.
{"molecule": "W(PF3)2", "what": "The cross section and rate for the ionisation of bis(trifluorophosphine)tungsten by electrons, with its polarisability, in the gas", "formula": "F6P2W", "ligands": {"PF3": "trifluorophosphine"}, "about": "Each species is calculated as one molecule in vacuum, in its lowest form found. Molecules are chosen to fill series, and some have never been made.", "series": ["The ions of M(PF3)2, in the gas", "The ions of WL2 (L neutral), in the gas", "The ions of W(PF3)ₙ, in the gas"], "method": {"structure": "The lowest form found of the neutral, a triplet, from starts that the learned potential OrbMol-v2 proposed. It was relaxed in ωB97X-D3(BJ), in PySCF.", "cross_section": "The binary-encounter-Bethe (BEB) model of Kim and Rudd (Phys. Rev. A 50, 3954), a formula with no fitted constant, on the binding and kinetic energies of Hartree–Fock orbitals from PySCF 2.15.1. Those are in def2-TZVP. The level with the largest share (99%) of the orbital that ωB97X-D3(BJ)'s ion lacks is moved to ωB97M-V's vertical ionisation energy, as is any that lies above that, and the others keep Hartree–Fock's energies, which are often too deep. The rates depend strongly on those levels, so they're rougher than the peak. It's the total over all the ions that a collision gives, but leaves out excitation followed by autoionisation. Orbitals of like energies are listed together. Atoms beyond Ne have that basis uncontracted, and SBKJC core potentials, after Huo and Kim (Chem. Phys. Lett. 319, 576). Ionisation from those cores is left out.", "on_G₀W₀'s_levels": "The same sum, on ωB97X-D3(BJ)'s orbitals in that basis, with their binding energies from PySCF's G₀W₀ (density-fitted, by analytic continuation), and with no level moved. Each estimates a band of the photoelectron spectrum, without spin–orbit coupling, though beyond about 20 eV a real band often breaks up into satellites. Levels that DFT puts deeper than 40 eV only keep DFT's energies, and are marked so. A level's make-up is Löwdin's, in the free atoms' orbitals. Each spin has levels of its own, which only roughly stand for the ion's multiplets.", "dipole_and_polarisability": "ωB97M-V without its VV10 term, in PySCF, with all electrons in x2c-TZVPPall and diffuse functions. The polarisability is the electronic part alone, from the dipole in small static fields."}, "checks_against_measurements": ["On 1 measured peak cross section of a transition metal's compound, BEB on Hartree–Fock's levels is off by 0.30 Å² (2.0%), but that is too few to judge. BEB on G₀W₀'s levels is off by 9.7%.", "The rates, and the cross sections away from the peak, aren't checked.", "On 23 measured first photoelectron bands of transition metals' compounds (mostly closed shells), G₀W₀ is off by a mean of 0.25 eV (2.6%) and at most 0.7 eV, which passes the limit of 5% that was set beforehand. Their deeper levels aren't checked.", "On 16 measured polarisabilities (of hydrides, halides, three metallocenes and OsO4), ωB97M-V is off by a mean of 0.31 Å³ (3.6%), which passes the limit of 6% that was set beforehand, as do its trends. It had no case like this one, so this counts as unchecked."], "vertical_ionisation_energy_eV": {"ωB97M-V": 7.63, "PBE0-D3(BJ)": 7.69, "r²SCAN-D4": 7.68, "B2GP-PLYP-D3(BJ)": 7.88}, "Hartree–Fock_orbitals_[binding_eV,kinetic_eV,electrons]": [[7.7, 37.3, 1, "moved to the ionisation energy"], [8.5, 35.7, 1], [8.7, 27.3, 1], [9.4, 40.1, 1], [9.7, 40.0, 2], [13.7, 45.4, 2], [15.5, 50.9, 2], [17.8, 90.6, 7], [18.1, 87.9, 5], [19.3, 81.5, 8], [20.3, 72.0, 2], [20.9, 70.9, 4], [21.2, 72.6, 6], [24.7, 61.5, 4], [44.0, 104.8, 8], [45.6, 92.7, 4], [50.9, 50.0, 2], [52.4, 48.8, 1], [54.1, 48.6, 3], [91.8, 36.5, 1], [93.6, 36.0, 1], [716.3, 1013.4, 12]], "BEB_cross_section_Å²": {"8 eV": 0.0407, "10 eV": 0.618, "12 eV": 1.6, "15 eV": 2.92, "20 eV": 5.05, "30 eV": 9.56, "50 eV": 14.0, "70 eV": 15.6, "100 eV": 16.0, "200 eV": 13.9, "500 eV": 8.82, "1000 eV": 5.54}, "its_peak": {"eV": 94, "Å²": 16.0}, "BEB_rate_coefficient_for_Maxwellian_electrons_m³_per_s": {"kT = 2 eV": {"value": 7.7e-16, "with_the_methods'_highest_and_lowest_ionisation_energies": [7.3e-16, 7.7e-16]}, "kT = 3 eV": {"value": 4.4e-15, "with_the_methods'_highest_and_lowest_ionisation_energies": [4.3e-15, 4.4e-15]}, "kT = 5 eV": {"value": 2.2e-14, "with_the_methods'_highest_and_lowest_ionisation_energies": [2.2e-14, 2.2e-14]}, "kT = 10 eV": {"value": 1e-13, "with_the_methods'_highest_and_lowest_ionisation_energies": [1e-13, 1e-13]}}, "on_G₀W₀'s_levels": {"G₀W₀_levels_[binding_eV,kinetic_eV,electrons,make-up]": [[7.4, 40.8, 1, "76% W 5d"], [7.9, 30.1, 1, "63% W 5d, 35% W 6s"], [8.3, 40.6, 3, "77% W 5d"], [8.9, 41.1, 1, "70% W 5d"], [12.3, 52.6, 1, "33% F 2p, 28% W 5d"], [12.6, 53.4, 1, "34% F 2p, 29% W 5d"], [13.7, 59.5, 2, "52% F 2p"], [15.2, 92.7, 6, "99% F 2p"], [15.6, 88.3, 6, "97% F 2p"], [16.7, 81.5, 8, "98% F 2p"], [17.6, 67.8, 2, "80% F 2p"], [18.3, 63.8, 2, "73% F 2p"], [18.7, 75.1, 6, "82% F 2p"], [18.9, 66.6, 2, "74% F 2p"], [21.9, 61.2, 4, "55% F 2p, 25% P 3s"], [37.5, 105.5, 8, "88% F 2s"], [39.0, 90.2, 4, "75% F 2s"], [47.0, 49.9, 2, "99% W 5p", "DFT's"], [48.2, 49.1, 4, "98% W 5p", "DFT's"], [83.4, 37.0, 2, "97% W 5s", "DFT's"], [674.4, 1012.8, 12, "100% F 1s", "DFT's"]], "BEB_cross_section_Å²": {"8 eV": 0.0803, "10 eV": 1.12, "12 eV": 2.24, "15 eV": 3.8, "20 eV": 6.96, "30 eV": 12.4, "50 eV": 17.3, "70 eV": 18.9, "100 eV": 19.2, "200 eV": 16.4, "500 eV": 10.3, "1000 eV": 6.43}, "its_peak": {"eV": 89, "Å²": 19.3}, "BEB_rate_coefficient_for_Maxwellian_electrons_m³_per_s": {"kT = 2 eV": 1.2e-15, "kT = 3 eV": 6.3e-15, "kT = 5 eV": 3e-14, "kT = 10 eV": 1.3e-13}, "agreement": "Its first level, at 7.39 eV, is 3% below ωB97M-V's vertical ionisation energy without its spin–orbit shift. Its peak is 20% above that on Hartree–Fock's levels, and its rate at kT = 3 eV is 42% above theirs."}, "in_ωB97M-V": {"dipole_moment_D": 5.6, "mean_polarisability_Å³": 15.9}, "atoms_in_ωB97X-D3(BJ)_Å": "W 0.000 0.000 0.000; F -2.050 1.189 2.274; P -0.541 0.893 1.946; F 0.011 2.332 2.309; F -0.178 0.238 3.329; F 0.429 -2.446 2.154; P -0.582 -1.800 1.139; F -1.845 -1.853 2.075; F -0.920 -3.131 0.350", "run_times": ["ωB97X-D3(BJ) relaxations of a neutral species, with its vibrations, and its single points in four functionals and with spin–orbit coupling, and its ions at that structure, its Hartree–Fock orbitals and its dipole in small fields, in PySCF (9 atoms): 2,653 s on 8 vCPUs (AMD EPYC).", "ωB97X-D3(BJ) single points of a neutral and its cation, with the neutral's Hartree–Fock orbitals and G0W0 levels, in PySCF (9 atoms): 176 s on 8 vCPUs (AMD EPYC)."]}